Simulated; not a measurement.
{"formula": "Ca2Pd3CuSi4", "space_group": "P-4m2", "property": "electric field gradients and quadrupole couplings", "method": {"name": "r²SCAN", "program": "our DFT code", "known_error": "In our tests on 74 crystals, 83 quadrupole couplings of various elements lay typically 10% from the measured ones, and within 25% four times in five, though small ones can be far off."}, "notes": ["The gradients are for atoms at rest. Vzz is the tensor's principal value of largest size. A coupling is the size of eQVzz/h, for the isotope's tabulated quadrupole moment Q (Stone, IAEA, INDC(NDS)-0833, 2021). A site's number counts its element's sites in the structure's order."], "caution": "Some of these results are doubtful; see the notes after them.", "values": {"sites": {"Ca": {"Vzz_1e21_V_per_m2": 1.1, "asymmetry": 0.18, "isotope": "43Ca", "quadrupole_coupling_size_MHz": 1.08, "highest_NQR_line_MHz": 0.231}, "Pd1": {"Vzz_1e21_V_per_m2": 2.71, "asymmetry": 0.0, "isotope": "105Pd", "quadrupole_coupling_size_MHz": 43.3, "highest_NQR_line_MHz": 13.0}, "Pd2": {"Vzz_1e21_V_per_m2": -1.62, "asymmetry": 0.23, "isotope": "105Pd", "quadrupole_coupling_size_MHz": 25.9, "highest_NQR_line_MHz": 7.69}, "Cu": {"Vzz_1e21_V_per_m2": 0.79, "asymmetry": 0.0, "Vzz_axis": "along c", "isotope": "63Cu", "quadrupole_coupling_size_MHz": 4.19, "highest_NQR_line_MHz": 2.1}, "Si1": {"Vzz_1e21_V_per_m2": -3.3, "asymmetry": 0.0}, "Si2": {"Vzz_1e21_V_per_m2": -3.42, "asymmetry": 0.0}, "Si3": {"Vzz_1e21_V_per_m2": 0.41, "asymmetry": 0.24}}}, "structure": {"cell": {"a": 4.14, "c": 10.016}, "sites": [["Ca", "2g", 0, 0.5, 0.2483], ["Pd", "1a", 0, 0, 0], ["Pd", "2g", 0, 0.5, 0.6292], ["Cu", "1b", 0.5, 0.5, 0], ["Si", "1c", 0.5, 0.5, 0.5], ["Si", "1d", 0, 0, 0.5], ["Si", "2g", 0, 0.5, 0.8736]], "relaxed_in": "r²SCAN", "starting_structure": "a calculated one from the Alexandria database"}, "ground_state": {"method": "r²SCAN", "program": "our DFT code", "energy_above_hull_meV_per_atom": 62, "magnetic_order": "none"}, "notes_on_the_results": {"notes": ["At Cu, a coarser mesh of k-points changes the gradient by 6%.", "By Löwdin's projections, Cu's d orbitals hold 9.68 electrons, and dxy + dx²−y² − (dxz + dyz)/2 − dz² is −0.01, with z along the axis of Vzz. These counts move charge from anions to cations, so they compare only between sites with like neighbours, and to about 0.03 electron. A positive imbalance makes Vzz more positive, but uneven p orbitals, which aren't counted, often outweigh it.", "The gradient at Pd1 and Pd2 is what is left of large parts that cancel. In our repeats of gradients over 0.3 × 10²¹ V/m² that passed our other checks, our DFT code's and VASP's sizes differed by over a quarter at 3 of 36 sites of Pd and 12 of 55 of Pt.", "At Ca, Pd1, Pd2, Si1, Si2 and Si3, a coarser mesh of k-points may change the gradient by up to a quarter, or by 0.04 × 10²¹ V/m² where it is small."]}, "run_times": {"this_property": ["Our DFT code, r²SCAN single point with electric field gradients, 2 runs (10 atoms): 15 s (1,152 k-points) and 22 s (2,312 k-points) on 16 vCPUs (AMD EPYC).", "Our DFT code, r²SCAN single point (10 atoms, 576 k-points): 32 s on 4 vCPUs (AMD EPYC).", "Together these used 12 vCPU-minutes."]}}